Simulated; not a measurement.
{"formula": "K4CuMg3F12", "space_group": "Im-3m", "property": "relaxed structure and formation energy", "method": {"name": "r²SCAN", "program": "dft", "known_error": "On oxides and halides in our tests, it missed measured formation enthalpies by 0.07 eV per atom and volumes by 1% on average. Its competing phases and elements may have used any of our builds. Put on one zero, their energies agreed within 0.13 meV per atom in nine of ten, but about one magnetic run in fifty ended in another state."}, "notes": ["A learned potential took the relaxation's first steps, and DFT finished it. No distortion of lower symmetry was looked for, except any that an order of spins or orbitals brings, so the crystal may be unstable against one.", "The hull is built from a list of measured and predicted phases of these elements, in the same method. Most of those were relaxed by a learned potential and then loosely by DFT, which in a few left the potential's cell as it was.", "In our tests the cohesive energies of 22 transition metals missed by 0.4 eV per atom on average, and a compound carries its elements' errors in proportion.", "A label such as F1 counts that element's sites, in the structure's order.", "The formation energy is relative to bcc K, fcc Cu, hcp Mg and F₂ molecules.", "Our list of phases has no other structure of this formula, so none was compared.", "r²SCAN can choose the wrong magnetic order, or give one to a crystal that really has none."], "caution": "Some of these results are doubtful; see the notes after them.", "values": {"formation_energy_eV_per_atom": -3.266, "energy_above_hull_meV_per_atom": 14, "cohesive_energy_eV_per_atom": 4.41, "band_gap_eV": 1.08, "density_g_per_cm3": 3.39, "volume_Å3_per_atom": 12.76, "magnetic_order": "ferromagnetic", "kind_of_order_is_decided_in_this_method": false, "net_moment_μB_per_formula_unit": 1.0, "dimensions_of_bonding": 3, "is_polar": false, "nearest_neighbours_Å": {"Mg–F": 1.98, "Cu–F": 2.02, "K–F": 2.83}, "neighbours": {"K": "12 F at 2.83 Å [KF₁₂ cuboctahedron]", "Cu": "6 F at 2.02 Å [CuF₆ octahedron]", "Mg": "6 F (2 at 1.98 and 4 at 2.00 Å) [MgF₆ octahedron]", "F1": "2 Mg at 2.00 Å (180° apart) and 4 K at 2.83 Å", "F2": "1 Mg at 1.98 Å, 1 Cu at 2.02 Å and 4 K at 2.83 Å"}, "shortest_distances_of_other_pairs_Å": {"K–Cu": 3.46, "K–Mg": 3.46, "K–K": 4.0, "Cu–Mg": 4.0, "Mg–Mg": 4.0}, "lowest_mixture_of_other_formulas": [{"formula": "KMgF3", "space_group": "Pm-3m", "share_of_atoms": 0.75, "formation_energy_eV_per_atom": -3.577, "structure_is_from": "the Materials Project"}, {"formula": "KCuF3", "space_group": "I4/mcm", "share_of_atoms": 0.25, "formation_energy_eV_per_atom": -2.39, "structure_is_from": "the Materials Project"}], "energy_above_that_mixture_meV_per_atom": 14}, "structure": {"cell": {"a": 7.991}, "sites": [["K", "8c", 0.25, 0.25, 0.25], ["Cu", "2a", 0, 0, 0], ["Mg", "6b", 0, 0.5, 0.5], ["F", "12d", 0.25, 0, 0.5], ["F", "12e", 0.2523, 0, 0]], "relaxed_in": "r²SCAN", "before_relaxation": {"source": "a calculated one from the Alexandria database", "space_group": "Im-3m", "cell": {"a": 8.122}, "sites": [["K", "8c", 0.25, 0.25, 0.25], ["Cu", "2a", 0, 0, 0], ["Mg", "6b", 0, 0.5, 0.5], ["F", "12d", 0.25, 0, 0.5], ["F", "12e", 0.2527, 0, 0]]}}, "notes_on_the_results": {"notes": ["Another state ties with parallel spins, which are shown by convention.", "The lowest orders that were compared lie within 1 meV per magnetic atom of each other, so in this method the crystal would order only below about 10 K, if at all, unless other pairs of spins couple more strongly.", "Through its 6 F, Cu shares corners with 6 Mg. Through its 6 F, Mg shares corners with 2 Cu and 4 Mg (Mg–F–Mg 180°). That count leaves out K.", "The magnetic order is undecided, since the lowest states are too close to rank with confidence.", "A distortion to a lower symmetry strains the crystal by up to 1.5% and shifts atoms by up to 0.07 Å, which is averaged out in the structure that is given. Before that averaging, Cu has 6 F (2 at 1.91 and 4 at 2.07 Å).", "Whether the band gap is direct is left open, since the calculated cell is nearly 4 copies of a smaller one, whose bands it folds together.", "Without a U, the gap in r²SCAN of a compound with moments on an open d shell can be several times too narrow."]}, "run_times": {"relaxation_and_ground_state": ["The learned potential PET-MAD, first guess at the structure, which DFT may not use (20 atoms): 13 s on 4 vCPUs (AMD EPYC).", "r²SCAN single point, 4 runs (20 atoms, spin-polarised): from 25 s (5×5×5 k-mesh, light settings) to 41 s (6×6×6 k-mesh, light settings) on 4 vCPUs (Intel Xeon), summing to 2.3 min.", "r²SCAN single point, 4 runs (spin-polarised): from 6 s (20 atoms, 5×5×5 k-mesh, light settings) to 23 s (20 atoms, 7×7×7 k-mesh) on 16 vCPUs, summing to 65 s.", "r²SCAN relaxation (20 atoms, 6×6×6 k-mesh, spin-polarised, 4 steps): 40 s on 16 vCPUs (Intel Xeon).", "r²SCAN single point, 5 runs (20 atoms, light settings): from 5 s (5×5×5 k-mesh) to 27 s (5×5×5 k-mesh, spin-polarised) on 4 vCPUs, summing to 98 s.", "r²SCAN single point, 6 runs (spin-polarised): from 18 s (40 atoms, 96 k-points) to 34 s (40 atoms, 108 k-points, light settings) on 16 vCPUs, summing to 2.4 min.", "r²SCAN relaxation, 2 runs (spin-polarised): 19 s (20 atoms, 72 k-points, 8 steps) and 66 s (40 atoms, 48 k-points, 7 steps) on 16 vCPUs (Intel Xeon).", "r²SCAN single point with band energies, 2 runs (20 atoms, 192 k-points, spin-polarised): 6 s (bands at 16 k-points) and 8 s (bands at 35 k-points) on 16 vCPUs (AMD EPYC).", "Together these used 1.8 vCPU-hours."]}}